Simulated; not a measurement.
{"formula": "C10H16Ag2I4N4", "space_group": "P-1", "property": "effective masses", "method": {"name": "r²SCAN+rVV10 without spin–orbit coupling or phonons, as the bare bands' conductivity masses, averaged over each edge's carriers at 300 K", "program": "The DFT code and BoltzTraP2 26.3.1", "known_error": "We have no test on bands as narrow as its holes', whose masses depend strongly on the functional, and whose real carriers often hop as small polarons, while in our tests the electrons' masses of 12 semiconductors were 8% off HSE06's."}, "notes": ["A carrier's mass is the harmonic mean over directions.", "The distance to the next band is the least at one k-point, among the states within 0.1 eV of the edge.", "Spin–orbit coupling on its heavy atoms can change the masses markedly.", "Values are capped at 50 mₑ. A heavier mass is only rough, and the interpolation's noise can make it far too light.", "Coordinates of k are in the reciprocal axes of the conventional cell.", "The remaining notes are on the crystal's structure and ground state.", "r²SCAN+rVV10 puts Cu's and Ag's filled d levels too high, so such a compound's gap is typically 0.6 to 1.1 eV too narrow, and can close.", "With spin–orbit coupling a gap in r²SCAN+rVV10 is usually too narrow, so it needn't be nearer the real one than the gap without."], "structure": {"cell": {"a": 7.045, "b": 7.392, "c": 9.676, "alpha": 87.63, "beta": 86.63, "gamma": 70.91}, "sites": [["Ag", "2i", 0.2048, 0.0095, 0.4969], ["C", "2i", 0.1707, 0.5677, 0.3369], ["C", "2i", 0.2106, 0.5375, 0.0791], ["C", "2i", 0.3142, 0.3983, 0.9898], ["C", "2i", 0.3957, 0.2936, 0.2028], ["C", "2i", 0.4386, 0.9356, 0.9837], ["N", "2i", 0.2643, 0.4699, 0.2104], ["N", "2i", 0.4292, 0.2472, 0.0691], ["H", "2i", 0.0431, 0.5206, 0.3697], ["H", "2i", 0.105, 0.6781, 0.0606], ["H", "2i", 0.1188, 0.721, 0.3141], ["H", "2i", 0.2796, 0.5342, 0.4168], ["H", "2i", 0.3189, 0.3937, 0.8783], ["H", "2i", 0.3316, 0.0021, 0.9046], ["H", "2i", 0.3574, 0.9076, 0.0774], ["H", "2i", 0.4632, 0.203, 0.2892], ["I", "2i", 0.0465, 0.8424, 0.7307], ["I", "2i", 0.4166, 0.2292, 0.6251]], "relaxed_in": "r²SCAN+rVV10", "starting_structure": "a measured one from the Crystallography Open Database"}, "values": {"electron_mass_mₑ": 2.3, "electron_masses_by_direction_mₑ": {"at 4° from the normal to the bc plane": 1.2, "at 7° from [011]": 3.1, "at 22° from [01−1]": 6.3}, "electron_density_of_states_mass_mₑ": 2.3, "effective_density_of_conduction_states_at_300_K_per_cm3": 8.6e+19, "conduction_bottom_at": "zone-boundary point k = (0.5, 0.5, 0.5)", "distance_to_the_next_conduction_band_eV": 0.24, "hole_mass_mₑ": 3.1, "hole_masses_by_direction_mₑ": {"at 19° from the normal to the ac plane": 1.2, "at 19° from a": 7.1, "normal to the ab plane": "over 50"}, "hole_density_of_states_mass_mₑ": 4.4, "effective_density_of_valence_states_at_300_K_per_cm3": 2.3e+20, "valence_top_at": "Γ", "distance_to_the_next_valence_band_eV": 0.11}, "ground_state": {"method": "r²SCAN+rVV10", "program": "dft", "energy_above_hull_meV_per_atom": 193, "magnetic_order": "none"}, "notes_on_the_results": {"notes": ["Holes, whose edge lies at Γ: 1.25 mₑ at 19° from the normal to the ac plane, 7.06 at 19° from a and 92 normal to the ab plane, with a harmonic mean of 3.14. Their density-of-states mass, with all bands and valleys, is 4.37 mₑ. At the edge's own wavevector, the next band lies 0.21 eV lower. Among the states within 0.1 eV of the edge, that vertical distance falls to about 0.11 eV."]}, "run_times": {"this_property": ["r²SCAN+rVV10 single point with band energies, 5 runs (36 atoms, 24 k-points): from 22 s (bands at 61 k-points) to 41 s (bands at 320 k-points) on 16 vCPUs (AMD EPYC), summing to 2.8 min.", "BoltzTraP2, band interpolation and Boltzmann transport (36 atoms, 5 bands, 575 irreducible k-points): 8 s on 4 vCPUs (AMD EPYC).", "Together these used 45 vCPU-minutes."]}}